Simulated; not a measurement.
{"property": "how strain changes a hop's barrier", "host": "bixbyite Y2O3", "formula": "Y2O3", "defect": "N on a site of O paired with a vacancy of O", "symbol": "N_O–v_O", "method": "Plane-wave PAW DFT, in a supercell of 160 sites with one k-point away from Γ, Gaussian smearing of 0.01 eV and no symmetry, at 0 K and without vibrations, dispersion or spin–orbit coupling. The starts are the lowest form and the highest saddle of the lowest path for long-range travel that a search with elastic bands had found in r²SCAN, without strain and with an older build. That path keeps the vacancy within 4.7 Å of the guest. r²SCAN relaxed the atoms to 0.005 eV/Å without strain, and to 0.01 at each strain of the series. The saddle, to twice those forces, came from a minimum-mode search that tested its curvature and order once but not its ends, and was mostly followed by relaxations across that mode and our own Newton steps along it. HSE06 and PBEsol each moved the atoms again, without strain. Each method has its own lattice and elastic constants, and its cutoff's middle is 570 eV in r²SCAN, 510 eV in HSE06 and 510 eV in PBEsol. Each relaxed cell was searched for lower electronic states. A strained one starts from the unstrained structure and magnetic order, so another form may come lower under strain. Dipoles come from the stress less the perfect supercell's, averaged over the defect's own symmetry. Charged formation energies have Kumagai and Oba's correction, with r²SCAN's static permittivity and its slope in the strain. Their dipoles take the band edge's own slope, in place of the program's estimated offset. A barrier is a plain difference of energies.", "known_error": "This kind missed its check against measurements. The main methods missed five measured migration volumes, all small, by 93% of their mean size on average. Only one was in a host with a gap, germanium, where r²SCAN has the right sign but over twice the size. No saddle's anisotropy was checked. A migration volume can depend on the supercell's size, mostly in oxides and Ge. In r²SCAN a larger supercell changed 13 of 77 migration volumes by over 10% and 0.5 Å³, with a median of 19% among those. Ten of them were among the 32 in oxides, and two among the five in Ge.", "definitions": "Strain and stress are positive in tension. The conventional cell's a lies along x and its b in the plane of x and y, and tensors are listed as xx, yy, zz, yz, xz and xy. The elastic dipole is minus the formation energy's slope in the strain, with the atoms' chemical potentials fixed. The relaxation volume is that energy's slope in the pressure, where 1 Å³ is 6.24 meV/GPa. It's the crystal's change of volume at a fixed number of sites. An atom's listed neighbours are only its nearest, and may leave out bonds that are over about a tenth longer. So these volumes and the series leave out the new site that a vacancy's atom may take elsewhere, which its formation volume and enthalpy would include. A charged defect's values depend on where its electrons go, and have the Fermi level tied to the valence band's top unless they name the conduction band. Where a strain splits either edge, dipoles and slopes take its mean. The barrier is the saddle's energy over the lowest form's, which needn't lie beside it, and leaves out the defect's formation. The migration dipole is the saddle's less the mean over the lowest form's orientations, and a positive migration volume means that pressure raises the barrier. Under biaxial strain the crystal is a film on the named plane with a free face, and under uniaxial stress a bar along the named direction with free sides, both by linear elasticity. Slopes are for the printed orientation under each equivalent plane or direction. The series takes at each sign the one that lowers the energy most, as if the defect could turn, and does so for the form and the saddle separately, so it gives the easiest copy of this hop, which needn't be enough for long-range travel. The barrier's slopes hold only while a strain splits the lowest form's orientations by less than kT.", "notes": ["Another saddle on the path lay within 0.15 eV of this one, and could become the highest under strain.", "Another form lay within 0.15 eV of the lowest, and could fall below it under strain.", "This charge needn't be the stable one at a given Fermi level.", "In r²SCAN the search for lower electronic states lowered the saddle by 0.42 eV, and the values are for that lower state."], "host_crystal": {"space_group": "Ia-3", "a_b_c_Å": {"r²SCAN": [10.609, 10.609, 10.609], "HSE06": [10.587, 10.587, 10.587], "PBEsol": [10.544, 10.544, 10.544]}, "volume_per_atom_Å3": {"r²SCAN": 14.93, "HSE06": 14.83, "PBEsol": 14.65}, "bulk_modulus_GPa": {"r²SCAN": 149, "HSE06": 149, "PBEsol": 149}, "elastic_constants_in_r²SCAN_GPa": {"C11": 223, "C12": 112, "C44": 75}, "band_gap_eV": {"r²SCAN": 4.67, "HSE06": 5.69, "PBEsol": 4.12}, "gap_under_pressure_meV_per_GPa": {"r²SCAN": 27.2, "HSE06": 28.9, "PBEsol": 25.6}}, "lowest_form": {"charge": -1, "net_spin_μB": 0, "structure_in_r²SCAN": {"point_group_within_0.1_Å": "1", "in_words": "One N has 4 Y at 2.19 to 2.30 Å, and lies on a site of O, which in the perfect crystal has 4 neighbours at a mean 2.28 Å. A site of O, which in the perfect crystal has 4 neighbours at a mean 2.28 Å, is empty, with 4 Y at 2.28 to 2.39 Å from its middle.", "nearest_atoms_Å": ["N -1.38 1.51 1.05", "Y -0.07 0.06 0.05", "Y -2.98 2.62 0.01", "Y -0.02 2.30 2.63", "Y 3.01 -2.70 0.01", "Y -2.63 0.03 2.29", "Y -0.04 -2.37 -2.70", "Y 2.66 0.01 -2.34"]}, "elastic_dipole_eV": {"r²SCAN": [5.0, 4.3, 5.6, -0.5, 1.4, -1.4], "HSE06": [5.1, 4.3, 5.6, -0.5, 1.4, -1.4], "PBEsol": [4.6, 4.0, 5.2, -0.5, 1.3, -1.4]}, "relaxation_volume_Å3": {"r²SCAN": 5.4, "HSE06": 5.4, "PBEsol": 4.9}, "relaxation_volume_with_the_Fermi_level_at_the_conduction_band_Å3": {"r²SCAN": 1.0, "HSE06": 0.8, "PBEsol": 0.8}}, "saddle": {"charge": -1, "net_spin_μB": 0, "structure_in_r²SCAN": {"point_group_within_0.1_Å": "1", "in_words": "One N has 4 Y at 2.23 to 2.28 Å, and lies on a site of O, which in the perfect crystal has 4 neighbours at a mean 2.28 Å. One O lies between the sites, with 2 Y at 2.14 to 2.16 Å and 1 Y at 2.69 Å. A site of O, which in the perfect crystal has 4 neighbours at a mean 2.28 Å, is empty, with 1 Y at 2.21 Å and 3 Y at 2.38 to 2.40 Å from its middle. A site of O, which in the perfect crystal has 4 neighbours at a mean 2.28 Å, is empty, with 2 Y at 2.22 to 2.26 Å and 2 Y at 2.43 to 2.46 Å from its middle. The largest moments, in μB, are -0.26 on Y, 0.26 on Y, -0.23 on Y and 0.10 on Y.", "nearest_atoms_Å": ["O -0.38 -1.13 0.57", "N 0.87 2.27 -0.32", "Y -0.10 -1.82 -1.44", "Y -0.44 0.98 1.03", "Y 2.17 -2.15 1.23", "Y -2.95 -1.43 1.29", "Y 2.28 0.95 -1.44", "Y -0.70 3.47 -1.37", "Y 2.23 3.17 1.23", "Y -3.13 0.96 -1.49"]}, "Bader_charges_and_volumes_in_r²SCAN": "N -1.94 e and 19.8 Å³; O -1.53 e and 17.9 Å³", "elastic_dipole_eV": {"r²SCAN": [4.7, 5.5, 8.7, -1.0, -2.9, -1.3], "HSE06": [5.0, 5.8, 8.9, -1.2, -2.9, -1.5], "PBEsol": [4.5, 5.8, 8.6, -1.1, -2.6, -1.2]}, "relaxation_volume_Å3": {"r²SCAN": 6.7, "HSE06": 7.1, "PBEsol": 6.8}, "relaxation_volume_with_the_Fermi_level_at_the_conduction_band_Å3": {"r²SCAN": 2.4, "HSE06": 2.4, "PBEsol": 2.7}}, "hop": {"largest_moves_between_its_ends": "O by (2.8, 0.1, 0.5) Å", "barrier_eV": {"r²SCAN": 2.1, "HSE06": 2.21, "PBEsol": 2.09}, "migration_dipole_eV": {"r²SCAN": [-0.3, 0.5, 3.7, -1.0, -2.9, -1.3], "HSE06": [0.0, 0.8, 3.9, -1.2, -2.9, -1.5], "PBEsol": [-0.1, 1.3, 4.0, -1.1, -2.6, -1.2]}, "migration_volume_Å3": {"r²SCAN": 1.4, "HSE06": 1.7, "PBEsol": 1.9}, "slopes_of_the_barrier": {"meV_per_%_of_biaxial_strain": {"(0 0 1)": {"r²SCAN": 35, "HSE06": 30, "PBEsol": 29}, "(0 1 0)": {"r²SCAN": -29, "HSE06": -31, "PBEsol": -26}, "(1 0 0)": {"r²SCAN": -45, "HSE06": -47, "PBEsol": -53}}, "meV_per_%_of_strain_under_uniaxial_stress": {"[1 1 0]": {"r²SCAN": 30, "HSE06": 30, "PBEsol": 26}, "[1 -1 0]": {"r²SCAN": -2, "HSE06": -6, "PBEsol": -2}, "[1 0 -1]": {"r²SCAN": -46, "HSE06": -47, "PBEsol": -42}, "[1 0 1]": {"r²SCAN": 23, "HSE06": 22, "PBEsol": 21}, "[0 1 -1]": {"r²SCAN": -30, "HSE06": -34, "PBEsol": -34}, "[0 1 1]": {"r²SCAN": -6, "HSE06": -4, "PBEsol": -8}}}, "classical_rates_with_an_assumed_prefactor_of_1e13_per_s": {"at_400_°C": {"log10_of_hops_per_s": {"r²SCAN": -2.7, "HSE06": -3.5, "PBEsol": -2.7}, "factor_at_1_GPa_of_pressure": {"r²SCAN": 0.86, "HSE06": 0.83, "PBEsol": 0.82}, "range_of_the_methods_in_decades": 0.8}}}, "agreement_of_the_methods": "Each of the defect's volumes and slopes has 3 methods. Of the 13 that aren't close to zero, they agree on every sign, and their range is a median 14% of the largest size.", "series_in_r²SCAN": {"hydrostatic_pressure": {"volume_change_%": [-1.5, 0.0, 1.5], "pressure_GPa": [2.31, 0.0, -2.16], "lowest_form": {"mean_distance_from_N_to_its_4_nearest_Y_Å": [2.225, 2.233, 2.24], "mean_distance_from_an_empty_site_of_O_to_its_neighbours_Å": [2.328, 2.346, 2.364]}, "saddle": {"mean_distance_from_N_to_its_4_nearest_Y_Å": [2.24, 2.25, 2.26], "mean_distance_from_an_empty_site_of_O_to_its_neighbours_less_any_that_has_left_its_site_Å": [2.324, 2.344, 2.364]}, "barrier_eV": [2.114, 2.099, 2.076]}, "biaxial_strain_on_(0 0 1)_unless_another_is_named": {"strain_%": [-2.0, -1.0, 0.0, 1.0, 2.0], "stress_GPa": [-4.7, -2.29, 0.0, 2.16, 4.2], "volume_change_per_unit_strain": 0.99, "lowest_form": {"plane": ["(0 0 1)", "(0 0 1)", null, "(0 1 0)", "(0 1 0)"], "mean_distance_from_N_to_its_4_nearest_Y_Å": [2.22, 2.226, 2.233, 2.239, 2.246], "mean_distance_from_an_empty_site_of_O_to_its_neighbours_Å": [2.322, 2.334, 2.346, 2.362, 2.379]}, "saddle": {"plane": ["(0 0 1)", "(0 0 1)", null, "(1 0 0)", "(1 0 0)"], "mean_distance_from_N_to_its_4_nearest_Y_Å": [2.235, 2.243, 2.25, 2.254, 2.258], "mean_distance_from_an_empty_site_of_O_to_its_neighbours_less_any_that_has_left_its_site_Å": [2.314, 2.329, 2.344, 2.357, 2.37]}, "barrier_eV": [2.029, 2.07, 2.099, 2.063, 2.019]}, "uniaxial_stress_along_[1 1 0]_unless_another_is_named": {"strain_%": [-1.0, 0.0, 1.0], "stress_GPa": [-1.81, 0.0, 1.76], "volume_change_per_unit_strain": 0.4, "lowest_form": {"direction": ["[1 1 0]", null, "[1 0 1]"], "mean_distance_from_N_to_its_4_nearest_Y_Å": [2.232, 2.233, 2.238], "mean_distance_from_an_empty_site_of_O_to_its_neighbours_Å": [2.345, 2.346, 2.356]}, "saddle": {"direction": ["[1 1 0]", null, "[1 0 -1]"], "mean_distance_from_N_to_its_4_nearest_Y_Å": [2.25, 2.25, 2.253], "mean_distance_from_an_empty_site_of_O_to_its_neighbours_less_any_that_has_left_its_site_Å": [2.341, 2.344, 2.348]}, "barrier_eV": [2.089, 2.099, 2.075]}}, "run_times": ["r²SCAN relaxation and search for lower states of the perfect supercell, in the DFT code (160 atoms): 117 s on 16 vCPUs (AMD EPYC).", "r²SCAN relaxation and search for lower states, in the DFT code (159 atoms): 444 s on 16 vCPUs (Intel Xeon).", "r²SCAN relaxations and searches for lower states under strain of the perfect supercell, in the DFT code, 7 runs (160 atoms): 205 to 550 s each on 16 vCPUs (AMD EPYC).", "r²SCAN relaxations and searches for lower states under strain, in the DFT code (159 atoms): 6,887 s on 16 vCPUs (AMD EPYC 9755).", "r²SCAN saddle search and search for lower states, in the DFT code (159 atoms): 3,873 s on 16 vCPUs (Intel Xeon).", "r²SCAN saddle searches and searches for lower states under strain, in the DFT code (159 atoms): 4,127 s on 16 vCPUs (Intel Xeon).", "HSE06 relaxation and search for lower states of the perfect supercell, in the DFT code (160 atoms): 39 s on one H200.", "HSE06 relaxation and search for lower states, in the DFT code (159 atoms): 44 s on one H100.", "HSE06 saddle search and search for lower states, in the DFT code (159 atoms): 66 s on one H100.", "PBEsol relaxation and search for lower states of the perfect supercell, in the DFT code (160 atoms): 136 s on 8 vCPUs (AMD EPYC).", "PBEsol relaxation and search for lower states, in the DFT code (159 atoms): 362 s on 8 vCPUs (AMD EPYC 9755).", "PBEsol saddle search and search for lower states, in the DFT code (159 atoms): 815 s on 8 vCPUs (AMD EPYC 9755)."]}